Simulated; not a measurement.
{"formula": "BiScSe3", "space_group": "P2_1/m", "property": "surface energy and band edges", "of": {"face": "(0 0 1)", "termination": "Se, with Bi at 1.67 Å beneath it as cut"}, "method": {"name": "r²SCAN+rVV10 on a slab, with HSE06 for the band edges that are marked so", "program": "dft", "known_error": "In our tests on ten faces, ionisation energies were on average 0.4 eV off in HSE06 and 0.8 in r²SCAN, and up to 1.1 and 1.7 too low (MgO), and seven faces' affinities 0.3 and 0.4 eV off on average, and up to 0.9 and 1.2; the surface energy is untested."}, "notes": ["The cut isn't flat, but goes round some atoms.", "The cut breaks 7.5 Bi–Se (2.89 Å) bonds per nm², for the two new faces together.", "The slab is bare and stoichiometric. A learned potential (PET-OMat) chose its cut and starting positions, from which r²SCAN+rVV10 relaxed it, with its middle held. A reconstruction may have been missed.", "The remaining notes are on the crystal's structure and ground state.", "Without spin–orbit coupling, the gap in r²SCAN+rVV10 of a compound of Pb, Bi or Po can be far wider than the real one, as it is in PbTe and Bi₂Te₃.", "With spin–orbit coupling a gap in r²SCAN+rVV10 is usually too narrow, so it needn't be nearer the real one than the gap without."], "values": {"surface_energy_J_per_m2": 0.42, "ionisation_energy_eV": 5.65, "electron_affinity_eV": 4.49, "ionisation_energy_hse06_eV": 5.82, "electron_affinity_hse06_eV": 4.28, "gap_at_face_eV": 1.16, "tensile_surface_stress_averaged_over_directions_N_per_m": 0.5, "outer_atoms_move_out_from_slab_middle_A": {"Se": -0.2}}, "structure": {"cell": {"a": 6.723, "b": 3.975, "c": 10.41, "beta": 100.09}, "sites": [["Bi", "2e", 0.1511, 0.25, 0.1483], ["Sc", "2e", 0.2656, 0.25, 0.5148], ["Se", "2e", 0.5364, 0.25, 0.3467], ["Se", "2e", 0.7367, 0.25, 1.0144], ["Se", "2e", 0.9466, 0.25, 0.6388]], "relaxed_in": "r²SCAN+rVV10", "starting_structure": "a calculated one from the Alexandria database", "slab": {"atoms": 30, "thickness_A": 30.7, "surface_cell": {"a": 3.97, "b": 6.72, "gamma": 90.0}}}, "ground_state": {"method": "r²SCAN+rVV10", "program": "dft", "energy_above_hull_meV_per_atom": 35, "magnetic_order": "none"}, "notes_on_the_results": {"notes": ["The values leave out spin–orbit coupling, which takes the crystal's gap from 1.16 to 0.63 eV, and can move both band edges."]}, "run_times": {"this_property": ["The learned potential PET-OMat, first guess at the structure, which DFT may not use (10 atoms): 8 s on 4 vCPUs (Intel Xeon).", "The learned potential PET-OMat, screening and relaxations of candidate slabs, 3 runs (at most 128 atoms): from 42 s (1 face) to 3.8 min (14 faces) on 16 vCPUs (AMD EPYC), summing to 5.7 min.", "r²SCAN+rVV10 relaxation in a fixed cell, 3 runs (cell with vacuum): from 20 s (20 atoms, 15 k-points, 9 steps) to 33 s (30 atoms, 10 k-points, 9 steps) on 16 vCPUs (AMD EPYC), summing to 75 s.", "r²SCAN+rVV10 single point, 5 runs: from 8 s (10 atoms, 54 k-points) to 34 s (30 atoms, 12 k-points, cell with vacuum) on 4 vCPUs, summing to 89 s.", "r²SCAN+rVV10 single point (30 atoms, 12 k-points, cell with vacuum): 29 s on 16 vCPUs (Intel Xeon).", "r²SCAN+rVV10 relaxation in a fixed cell, 5 runs (cell with vacuum): from 26 s (40 atoms, 10 k-points, 4 steps) to 59 s (50 atoms, 10 k-points, 7 steps) on 16 vCPUs (AMD EPYC), summing to 3.3 min.", "r²SCAN+rVV10 single point, 7 runs (cell with vacuum): from 12 s (30 atoms, 8 k-points) to 43 s (50 atoms, 16 k-points) on 16 vCPUs (AMD EPYC), summing to 3.1 min.", "r²SCAN+rVV10 single point, 3 runs: from 19 s (10 atoms, 128 k-points) to 35 s (30 atoms, 4 k-points, cell with vacuum) on 4 vCPUs (AMD EPYC), summing to 77 s.", "r²SCAN+rVV10 single point with band energies, 4 runs (cell with vacuum): from 23 s (30 atoms, 18 k-points, bands at 26 k-points) to 99 s (50 atoms, 16 k-points, bands at 21 k-points) on 16 vCPUs (AMD EPYC), summing to 4.6 min.", "r²SCAN+rVV10 single point with band energies, 2 runs (10 atoms, bands at 1 k-point): 11 s (30 k-points) and 14 s (70 k-points) on 4 vCPUs (AMD EPYC).", "HSE06 single point with band energies (10 atoms, 70 k-points, bands at 5 k-points): 31 s on 16 vCPUs (AMD EPYC).", "HSE06 single point, 4 runs (cell with vacuum): from 34 s (20 atoms, 8 k-points) to 2.0 min (30 atoms, 10 k-points) on 16 vCPUs (AMD EPYC), summing to 5.8 min.", "Together these used 6.8 vCPU-hours.", "These runs were for 4 cuts of its faces together."]}}